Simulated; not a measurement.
{"formula": "BiAuO3", "space_group": "Pbcm", "property": "electric field gradients and quadrupole couplings", "method": {"name": "r²SCAN", "program": "dft", "known_error": "These runs use's own PAW data, which differ from the ground state's."}, "notes": ["Spin–orbit coupling is left out, which can move the gradients at and beside Bi and Au. In our tests it moved some heavy elements' by next to nothing, and Bi's in Bi₂Se₃ by over half."], "caution": "Some of these results are doubtful; see the notes after them.", "structure": {"cell": {"a": 4.057, "b": 13.06, "c": 5.599}, "sites": [["Bi", "4d", 0.2044, 0.0765, 0.25], ["Au", "4d", 0.4119, 0.8293, 0.25], ["O", "4c", 0.3461, 0.25, 0], ["O", "8e", 0.2299, 0.5732, 0.5109]], "relaxed_in": "r²SCAN", "starting_structure": "a guess, made by putting other elements into another crystal's structure, and relaxing or resizing it with learned potentials"}, "values": {"sites": {"Bi": {"Vzz_1e21_V_per_m2": -8.94, "asymmetry": 0.65, "Vzz_axis": "at 62° to its shortest bond (to O)", "isotope": "209Bi", "quadrupole_coupling_size_MHz": 91.3, "highest_NQR_line_MHz": 14.7}, "Au": {"Vzz_1e21_V_per_m2": 19.6, "asymmetry": 0.16, "isotope": "197Au", "quadrupole_coupling_size_MHz": 259, "highest_NQR_line_MHz": 130}, "O1": {"Vzz_1e21_V_per_m2": -12.1, "asymmetry": 0.92, "isotope": "17O", "quadrupole_coupling_size_MHz": 7.5, "highest_NQR_line_MHz": 2.01}, "O2": {"Vzz_1e21_V_per_m2": 10.7, "asymmetry": 0.44, "isotope": "17O", "quadrupole_coupling_size_MHz": 6.62, "highest_NQR_line_MHz": 1.92}}}, "ground_state": {"method": "r²SCAN", "program": "dft", "energy_above_hull_meV_per_atom": 5, "magnetic_order": "none"}, "notes_on_the_results": {"notes": ["The gradients are for atoms at rest. Vzz is the tensor's principal value of largest size. A coupling is the size of eQVzz/h, for the isotope's tabulated quadrupole moment Q (Stone, IAEA, INDC(NDS)-0833, 2021, and for Bi arXiv:2503.19488). A site's number counts its element's sites in the structure's order.", "By Löwdin's projections in the DFT code, Bi's p orbital along the axis of Vzz holds 0.56 electrons, and the two across it 0.52 each on average. These counts move charge from anions to cations, so they compare only between sites with like neighbours, and to about 0.03 electron. In our tests an imbalance of under 0.2 electron followed the gradient poorly.", "The gradient at Au is less sure than the known error says. Those of linear gold(I) were 11 to 38% too small, and those of square-planar gold(III) up to 1.9 mm/s off, most of all where the measured one is near zero.", "Where the asymmetry is near 1, Vzz's sign and axis say little.", "The remaining notes are on the crystal's structure and ground state.", "In our tests on compounds of Rh, Ir, Pd, Pt or Au with oxygen or a halogen, so narrow a gap in r²SCAN was typically 45 to 65% narrower than HSE06's, which may itself be too wide."]}, "run_times": {"this_property": ["r²SCAN single point with electric field gradients (20 atoms, 140 k-points): 49 s on 4 vCPUs (Intel Xeon).", "r²SCAN single point (20 atoms, 140 k-points): 35 s on 4 vCPUs (AMD EPYC).", "Together these used 5.6 vCPU-minutes."]}}